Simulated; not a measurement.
{"formula": "Ca2Pt4ZnSb3", "space_group": "P-4m2", "property": "relaxed structure and formation energy", "method": {"name": "r²SCAN", "program": "our DFT code", "known_error": "On compounds other than oxides and halides in our tests, it missed measured formation enthalpies by 0.06 eV per atom and volumes by 1.6% on average. Its competing phases and elements may have used any of our builds. Put on one zero, their energies agreed within 0.13 meV per atom in nine of ten, but about one magnetic run in fifty ended in another state."}, "notes": ["A learned potential took the relaxation's first steps, and DFT finished it. No distortion of lower symmetry was looked for, except any that an order of spins or orbitals brings, so the crystal may be unstable against one.", "The values with spin–orbit coupling rest on a further run, with no atom moved. All the others leave it out. In our tests on six compounds, our DFT code and VASP differed by 0.01 eV per atom on average in the coupling's effect on the formation energy.", "The hull is built from a list of measured and predicted phases of these elements, in the same method. Most of those were relaxed by a learned potential and then loosely by DFT, which in a few left the potential's cell as it was.", "In our tests the cohesive energies of 22 transition metals missed by 0.4 eV per atom on average, and a compound carries its elements' errors in proportion.", "The states at the Fermi level are averaged over about 0.1 eV.", "A label such as Pt1 counts that element's sites, in the structure's order.", "Our list of phases has no other structure of this formula, so none was compared."], "structure": {"cell": {"a": 4.508, "c": 10.578}, "sites": [["Ca", "2g", 0, 0.5, 0.2473], ["Pt", "1a", 0, 0, 0], ["Pt", "1b", 0.5, 0.5, 0], ["Pt", "2g", 0, 0.5, 0.6236], ["Zn", "1c", 0.5, 0.5, 0.5], ["Sb", "1d", 0, 0, 0.5], ["Sb", "2g", 0, 0.5, 0.8666]], "relaxed_in": "r²SCAN", "before_relaxation": {"source": "a calculated one from the Alexandria database", "space_group": "P-4m2", "cell": {"a": 4.577, "c": 10.533}, "sites": [["Ca", "2g", 0, 0.5, 0.2462], ["Pt", "1a", 0, 0, 0], ["Pt", "1b", 0.5, 0.5, 0], ["Pt", "2g", 0, 0.5, 0.6222], ["Zn", "1c", 0.5, 0.5, 0.5], ["Sb", "1d", 0, 0, 0.5], ["Sb", "2g", 0, 0.5, 0.868]]}}, "values": {"formation_energy_eV_per_atom": -0.801, "energy_above_hull_meV_per_atom": 77, "cohesive_energy_eV_per_atom": 4.4, "band_gap_eV": 0.0, "states_at_fermi_level_per_eV_per_atom": 0.42, "unenhanced_sommerfeld_coefficient_mJ_per_K2_per_mol_of_atoms": 0.98, "density_g_per_cm3": 9.97, "volume_Å3_per_atom": 21.5, "magnetic_order": "none", "formation_energy_with_spin_orbit_eV_per_atom": -0.769, "band_gap_with_spin_orbit_eV": 0.0, "states_at_fermi_level_with_spin_orbit_per_eV_per_atom": 0.42, "dimensions_of_bonding": 3, "is_polar": false, "nearest_neighbours_Å": {"Pt–Sb": 2.57, "Pt–Zn": 2.61, "Ca–Sb": 3.41}, "neighbours": {"Ca": "6 Sb (4 at 3.41 and 2 at 3.50 Å), 8 Pt (4 at 3.45 and 4 at 3.47 Å) and 2 Zn at 3.50 Å [1 more Sb at 4.03 Å]", "Pt1 and Pt2": "4 Sb at 2.66 Å, 4 Pt at 3.19 Å and 4 Ca at 3.45 Å", "Pt3": "3 Sb (1 at 2.57 and 2 at 2.61 Å), 2 Zn at 2.61 Å and 4 Ca at 3.47 Å", "Zn": "4 Pt at 2.61 Å, 4 Sb at 3.19 Å and 4 Ca at 3.50 Å [distorted cuboctahedron]", "Sb1": "4 Pt at 2.61 Å, 4 Zn at 3.19 Å and 4 Ca at 3.50 Å", "Sb2": "5 Pt (1 at 2.57 and 4 at 2.66 Å) and 4 Ca at 3.41 Å [1 more Ca at 4.03 Å]"}, "lowest_mixture_of_other_formulas": [{"formula": "CaPtSb", "space_group": "Pnma", "share_of_atoms": 0.5, "formation_energy_eV_per_atom": -1.086, "structure_is_from": "the Materials Project"}, {"formula": "PtSb2", "space_group": "Pa-3", "share_of_atoms": 0.2, "formation_energy_eV_per_atom": -0.53, "structure_is_from": "the Materials Project"}, {"formula": "PtZn", "space_group": "P4/mmm", "share_of_atoms": 0.2, "formation_energy_eV_per_atom": -0.632, "structure_is_from": "the Materials Project"}, {"formula": "CaPt2", "space_group": "Fd-3m", "share_of_atoms": 0.1, "formation_energy_eV_per_atom": -1.024, "structure_is_from": "the Materials Project"}], "energy_above_that_mixture_meV_per_atom": 77}, "notes_on_the_results": {"notes": ["The formation energy is relative to fcc Ca, fcc Pt, hcp Zn and rhombohedral Sb.", "No lower state came from starting with parallel or opposed spins."]}, "run_times": {"relaxation_and_ground_state": ["The learned potential PET-MAD, first guess at the structure, which DFT may not use (10 atoms): 10 s on 4 vCPUs (AMD EPYC).", "Our DFT code, r²SCAN single point, 8 runs: from 11 s (10 atoms, 144 k-points, light settings) to 57 s (20 atoms, 72 k-points, spin-polarised, light settings) on 4 vCPUs (Intel Xeon), summing to 3.3 min.", "Our DFT code, r²SCAN single point, 2 runs (20 atoms, 72 k-points, spin-polarised, light settings): 28 to 29 s each on 16 vCPUs (Intel Xeon).", "Our DFT code, r²SCAN relaxation, 2 runs (10 atoms): 10 s (384 k-points, 4 steps) and 17 s (196 k-points, 6 steps) on 16 vCPUs.", "Our DFT code, r²SCAN single point with band energies (10 atoms, 216 k-points, bands at 121 k-points): 29 s on 16 vCPUs (Intel Xeon).", "Our DFT code, r²SCAN single point with density of states (10 atoms, 147 k-points, 1,176-point k-mesh for the density of states): 25 s on 16 vCPUs (Intel Xeon).", "Our DFT code, r²SCAN+SOC single point with density of states (10 atoms, 147 k-points, 1,176-point k-mesh for the density of states): 66 s on 16 vCPUs (Intel Xeon).", "Together these used 68 vCPU-minutes."]}}